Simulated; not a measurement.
{"step": "TiCl4* + SiCl3* → TiCl3* + SiCl4*", "face": "Ti₅Si₃(0001)", "about": "Part of a network of reactions for the thermal atomic layer deposition of Ti5Si3 on itself. The slab was cut from the crystal at rev-vdW-DF2's lattice (a = 7.444, c = 5.105 Å), and is 7.7 Å thick, with its lowest 53% of atoms held and Si and Ti outermost. In rev-vdW-DF2 it had the lowest surface energy of 13 endings of 3 low-index faces that aren't polar, each in its smallest cell, at chemical potentials midway between those of the film's equilibria with its two neighbouring solids. It's a magnet in rev-vdW-DF2, with up to 0.3 μB on an atom, and the learned potentials that proposed its structures take no spin. In rev-vdW-DF2's tests of this slab with Cl, CO and an adatom, a finer k-mesh than the energies' moved an energy of adsorption by up to 0.005 eV (0.2%), and more held layers by 0.08 eV (3.8%), where the percentages are of those energies' mean size. The moments lie in the slab's held underside, and the calculated crystal has none. They vary by a few μB a cell with the method and the k-mesh, at little cost in energy. r²SCAN+rVV10 would make the clean slab a stronger magnet, and 10 meV an atom lower than without spin, but that state isn't used.", "method": "Plane-wave PAW DFT in our DFT code. rev-vdW-DF2 made the structures and vibrations, from starts that learned potentials proposed, and r²SCAN+rVV10, optB88-vdW and RPBE are single points on those structures. optB88-vdW is close kin to rev-vdW-DF2, so their agreement shows little, and RPBE has no dispersion, so it binds large fragments too weakly. A star marks what is adsorbed. Each fragment is alone in its cell on a clean face, where a film that grows is crowded and rough. Energies are electronic, with no zero-point energy unless they say so. The slab is Ti54Si36, with its lowest 48 atoms held, in a cell of 1.44 nm² by 25 Å, with a dipole correction. Its k-mesh is 2×2 shifted for structures and 3×3 shifted for energies, which are extrapolated from a Gaussian smearing of 0.2 eV. Each energy had a search for lower electronic states. rev-vdW-DF2's also tested for a magnet, and the other methods have spin only where it found one. Wavenumbers are with the slab held still, so by the reduced mass the stretch of a bond to one of its atoms is too low, by up to about half where that atom is much the lighter. Reactants and products are each at their lowest found, and apart, from runs that aren't among those timed here. For a metal complex that any cycle doses, a whole silane, H2, O2, O3 and N2O, that is only among the forms in which it lands from the gas. Atoms count as bonded within 1.22 times the sum of their covalent radii plus 0.1 Å, and hollows of different stacking aren't told apart.", "search": "The learned potential PET-MAD began 108 scans and 240 guesses with the bonds half made, and refined the lowest, which it also tried at 72 other places. Another learned potential climbed from 32 copies of the lowest tops. DFT tried 1 of the lowest paths, and a lower one may exist. Moves between sites and conformers are taken to be faster than the step. One calculator jumped between all these structures, which is the likely cause of any warning on its trajectory's energy. This is a second and harder search, whose top is given in place of the first one's.", "known_errors": ["Against 15 barriers of small molecules on Ru, Rh, Ir and NiAl, derived from measurements (three are those of functionals that match molecular beams, one of them RPBE), the mean absolute error was 0.41 eV (46% of the mean size) in rev-vdW-DF2, 0.50 (55%) in r²SCAN+rVV10, 0.35 (39%) in optB88-vdW and 0.16 (18%) in RPBE. On average rev-vdW-DF2 put the 7 from the gas 0.56 eV (77%) too low, the 5 splittings on the surface 0.29 eV (31%) too low and the 3 recombinations 0.28 eV (22%) too high. In rev-vdW-DF2, 29 differences between them of over 0.2 eV (0.87 on average) were 58% off, and 86% had the right sign. So rev-vdW-DF2 missed our pass mark (0.2 eV and 25%, with differences under 50% off and 85% right in sign). RPBE met it. Trends between faces are barely tested. No measured case had a halogen, a precursor or a large ligand, or was on Mo or a silicide.", "In all 26 whole reactions that were checked against tabulated enthalpies (of metal halides, carbonyls and RuO₄), all four methods put the way from the gaseous precursor to the film too far uphill, by a mean 1.6 to 1.9 eV a molecule (47% to 57% of the mean size). Their spread doesn't show this error, and how it's shared among the steps is unknown.", "A random 162 steps were searched again on PET-MAD alone, about three times as hard and from another seed. In rev-vdW-DF2 its top was over 0.1 eV lower (about 14% of a typical barrier) in 24, and that much higher in 11. Only 10 of the lower ones were converged saddles that lead to the products, and those were at most 0.5 eV lower.", "As a test of the program alone, VASP made r²SCAN+rVV10 single points on the same structures for 1099 steps of smaller fragments without spin. Its barriers differed from our DFT code's by a mean 0.004 eV (0.6% of their mean size), and by at most 0.03."], "outcome": "The top is a saddle that was converged on DFT's forces, with a negative curvature along its mode. DFT relaxations from its two sides gave the structures before and after it. Those could stop at 0.05 eV/Å, so either may be a shelf and no true minimum.", "top_above_the_reactants_eV": {"rev-vdW-DF2": 2.72, "r²SCAN+rVV10": 2.99, "optB88-vdW": 2.66, "RPBE": 2.67, "range": "0.33 eV, 12% of their mean size (0.33 eV without RPBE)"}, "reaction_energy_eV": {"rev-vdW-DF2": 0.17, "r²SCAN+rVV10": 0.25, "optB88-vdW": 0.22, "RPBE": 0.24, "range": "0.08 eV, 36% of their mean size (0.08 eV without RPBE)", "signs": "agree"}, "rates": {"about": "By transition-state theory, at kT/h over the highest in free energy of the top and the two sides, with no tunnelling, diffusion or count of equivalent paths. Where two fragments meet, a constant is per site, and is to be multiplied by both coverages. The adsorbate's atoms vibrate harmonically on a rigid slab, with imaginary modes and those under 50 cm⁻¹ raised to that, which understates the entropy of what is loosely bound.", "°C": [200, 300, 400], "forward": {"rev-vdW-DF2_zero_point_change_to_the_top_eV": -0.03, "rev-vdW-DF2_prefactor_over_the_top_at_300_°C_per_s": "1.4e+13", "log10_rate_constant_per_s": {"rev-vdW-DF2": [-15.6, -10.5, -7.0], "r²SCAN+rVV10": [-18.4, -12.9, -9.0], "optB88-vdW": [-15.0, -10.0, -6.5], "RPBE": [-15.0, -10.1, -6.6], "range": [3.4, 2.9, 2.5], "range_without_RPBE": [3.4, 2.9, 2.5]}}, "backward": {"rev-vdW-DF2_zero_point_change_to_the_top_eV": 0.0, "rev-vdW-DF2_prefactor_over_the_top_at_300_°C_per_s": "5.1e+12", "log10_rate_constant_per_s": {"rev-vdW-DF2": [-14.4, -9.7, -6.4], "r²SCAN+rVV10": [-16.5, -11.4, -7.8], "optB88-vdW": [-13.3, -8.8, -5.6], "RPBE": [-13.2, -8.7, -5.5], "range": [3.3, 2.7, 2.3], "range_without_RPBE": [3.2, 2.6, 2.2]}}}, "in_rev-vdW-DF2": {"apart": {"TiCl4*": "Ti to 1 Si and 2 Ti; Cl to 1 Ti (×3)", "SiCl3*": "Cl to 1 Ti (×3); Si to 3 Ti", "TiCl3*": "Ti to 3 Si and 4 Ti; Cl to 1 Ti (×3)", "SiCl4*": "Cl to 1 Ti (×3); Si to 3 Ti"}, "along_the_path": {"before": {"eV_against_the_top_on_the_structures_mesh": -2.79, "parting_Ti1–Cl4_Å": 2.35, "forming_Cl4–Si7_Å": 5.27, "bonded": "Ti to 1 Si and 2 Ti; Cl to 1 Ti (×6); Si to 3 Ti"}, "top": {"eV_against_the_top_on_the_structures_mesh": 0.0, "parting_Ti1–Cl4_Å": 3.25, "forming_Cl4–Si7_Å": 2.34, "bonded": "Ti to 1 Si and 2 Ti; Cl to 1 Ti (×5); Si to 1 Si and 2 Ti"}, "after": {"eV_against_the_top_on_the_structures_mesh": -2.01, "parting_Ti1–Cl4_Å": 5.8, "forming_Cl4–Si7_Å": 2.1, "bonded": "Ti to 1 Si and 3 Ti; Cl to 1 Ti (×6); Si to 3 Ti"}}, "at_the_top": {"bonds_to_the_slab_Å": {"Ti1–Si(s)": [2.53], "Ti1–Ti(s)": [3.24, 3.27], "Cl2–Ti(s)": [2.44], "Cl4–Ti(s)": [2.73], "Cl5–Ti(s)": [2.43], "Cl6–Ti(s)": [2.41], "Si7–Ti(s)": [2.77, 2.77], "Si7–Si(s)": [2.85], "Cl9–Ti(s)": [2.42]}, "own_bonds_Å": {"Ti1–Cl2": 2.37, "Ti1–Cl3": 2.23, "Ti1–Cl5": 2.31, "Cl4–Si7": 2.34, "Cl6–Si7": 2.38, "Si7–Cl8": 2.09, "Si7–Cl9": 2.35}, "bader_charge_e": -1.52, "bader_charges_e": {"Ti1": 1.53, "Cl2": -0.64, "Cl3": -0.53, "Cl4": -0.68, "Cl5": -0.61, "Cl6": -0.63, "Si7": 1.39, "Cl8": -0.69, "Cl9": -0.64}, "work_function_eV": {"clean": 4.54, "with_it": 5.24}, "d_band_centre_of_the_bonded_atoms_when_clean_eV": 0.95, "moment_of_the_cell_μB": {"clean": 2.07, "with_it": 2.13}, "largest_move_of_a_slab_atom_Å": 0.41, "wavenumbers_cm-1": "70i 31 46 56 66 71 79 84 92 112 119 131 139 152 157 177 205 212 219 229 251 270 290 295 339 413 496", "structure_Å": "Ti1 0.00 0.00 2.30; Cl2 2.02 -1.21 2.49; Cl3 -0.26 0.82 4.35; Cl4 0.85 3.14 2.46; Cl5 -2.04 -1.08 2.38; Cl6 1.72 6.41 2.25; Si7 2.85 4.32 2.18; Cl8 3.35 4.63 4.19; Cl9 4.11 2.33 2.26; Ti(s) -2.23 -0.55 0.02; Ti(s) -0.44 2.43 0.16; Si(s) 0.21 0.01 -0.22; Ti(s) 2.44 -1.34 0.09; Ti(s) 2.56 6.02 0.02; Ti(s) 4.19 3.23 0.02; Si(s) 1.70 3.68 -0.34"}}, "doubts": ["Some of these results are doubtful; see the notes after them."], "notes_on_the_results": {"doubts": ["TiCl4* has no spin in r²SCAN+rVV10, which would make the slab a stronger magnet. Its energy includes rev-vdW-DF2's change with spin less the clean slab's, of -0.01 eV.", "TiCl4* had the program's warning on its electronic state: unconfirmed state.", "SiCl3* has no spin in r²SCAN+rVV10, which would make the slab a stronger magnet. Its energy includes rev-vdW-DF2's change with spin less the clean slab's, of -0.01 eV.", "SiCl3* had the program's warning on its electronic state: unconfirmed state.", "TiCl3* has no spin in r²SCAN+rVV10, which would make the slab a stronger magnet. Its energy includes rev-vdW-DF2's change with spin less the clean slab's, of -0.03 eV.", "TiCl3* had the program's warning on its electronic state: changed order, unconfirmed state.", "SiCl4* has no spin in r²SCAN+rVV10, which would make the slab a stronger magnet. Its energy includes rev-vdW-DF2's change with spin less the clean slab's, of -0.02 eV.", "SiCl4* had the program's warning on its electronic state: unconfirmed state.", "The top has no spin in r²SCAN+rVV10, which would make the slab a stronger magnet. Its energy includes rev-vdW-DF2's change with spin less the clean slab's, of -0.02 eV.", "The top had the program's warning on its electronic state: changed order, unconfirmed state."]}, "run_times": ["a search for a fragment's poses with the learned potential PET-MAD (95 atoms): 6,119 s on 16 vCPUs (AMD EPYC 9755).", "a search for a step's saddles with the learned potential PET-MAD (99 atoms): 12,662 s on 16 vCPUs (AMD EPYC 9755).", "rev-vdW-DF2 search for a saddle and its ends in our DFT code, with the learned potential PET-MAD choosing the steps (99 atoms): 4,300 s on 16 vCPUs (AMD EPYC 9755).", "rev-vdW-DF2 relaxation of a slab in our DFT code (90 atoms): 360 s on 16 vCPUs (AMD EPYC).", "rev-vdW-DF2 single point on a slab in our DFT code, with a search for lower electronic states, 5 runs (90 to 99 atoms): 38 to 9,352 s each on 16 vCPUs (AMD EPYC, AMD EPYC 9755, Intel Xeon).", "r²SCAN+rVV10 single point on a slab in our DFT code, with a search for lower electronic states, 2 runs (90 to 99 atoms): 334 to 411 s each on 16 vCPUs (Intel Xeon, Intel Xeon 6975P-C).", "optB88-vdW single point on a slab in our DFT code, with a search for lower electronic states, 2 runs (90 to 99 atoms): 889 to 1,481 s each on 16 vCPUs (AMD EPYC, Intel Xeon 6975P-C).", "RPBE single point on a slab in our DFT code, with a search for lower electronic states, 2 runs (90 to 99 atoms): 1,175 to 1,892 s each on 16 vCPUs (AMD EPYC, AMD EPYC 9755).", "searches for saddles and their ends with a learned potential, and not DFT (99 atoms): 35 s on one shared H100.", "rev-vdW-DF2 force constants of an adsorbate by finite differences in our DFT code, 2 runs (99 atoms): 1,925 to 2,069 s each on 16 vCPUs (AMD EPYC 9755, Intel Xeon 6975P-C)."]}